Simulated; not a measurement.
{"formula": "NaYNiH6", "space_group": "F-43m", "property": "magnetic ground state among collinear orders", "method": {"name": "r²SCAN", "program": "dft", "known_error": "On metals of V to Ni other than oxides and halides in our tests, it told rightly whether a magnet has a net moment or is an antiferromagnet in 82 of 96, made strong magnets' net moments 14% too large on average, and gave moments to 13 of 22 that have no magnetic order. Its competing phases and elements may have used any of our builds. Put on one zero, their energies agreed within 0.13 meV per atom in nine of ten, but about one magnetic run in fifty ended in another state."}, "notes": ["The moments are spins alone, and a site's is that within a sphere whose radius is about 0.4 of its atom's shortest bond.", "Plain r²SCAN's moments in the antiferromagnetic metals that we tested were about right where the measured ones are large, but 1 to 2 μB too high where those are about 2 μB or less. Plain r²SCAN also gives moments, small or large, to many metals that have no magnetic order."], "caution": "Some of these results are doubtful; see the notes after them.", "structure": {"cell": {"a": 6.82}, "sites": [["Na", "4a", 0, 0, 0], ["Y", "4b", 0.5, 0.5, 0.5], ["Ni", "4c", 0.25, 0.25, 0.25], ["H", "24g", 0.0112, 0.25, 0.25]], "relaxed_in": "r²SCAN", "starting_structure": "a calculated one, made by putting other elements into a structure from the Materials Project or the Crystallography Open Database and relaxing it with the learned potential PET-OMat"}, "values": {"magnetic_order": "antiferromagnetic", "kind_of_order_is_decided_in_this_method": true, "net_moment_μB_per_formula_unit": 0.0, "site_moments_μB": {"Ni": [0.86, -0.86]}, "list_of_orders": [{"order": "the ground state's order (spins opposed in 2/3 of the Ni–Ni pairs at 4.81 Å)", "energy_meV_per_magnetic_atom": -100}, {"order": "spins opposed in half of the Ni–Ni pairs at 4.81 Å", "energy_meV_per_magnetic_atom": -30}, {"order": "parallel spins (0.2 μB on Ni)", "energy_meV_per_magnetic_atom": -2.6}, {"order": "no moments", "energy_meV_per_magnetic_atom": 0}]}, "ground_state": {"method": "r²SCAN", "program": "dft", "energy_above_hull_meV_per_atom": 51}, "notes_on_the_results": {"notes": ["By their coarse meshes of k-points, the list's energies can be several meV off.", "Spins are opposed in 2/3 of the Ni–Ni pairs at 4.82 Å. The spins form alternating (100) layers, 3.4 Å apart. Only some starts reach its moments, and DFT often gives such a metal moments that the real one lacks, so this one's may not be real.", "This is the lowest state found from five collinear starts. The list's distances and energies, per Ni, are from rougher runs with fewer k-points, on the structure relaxed from parallel spins. With the two compared states relaxed and with the full k-points, this state lies 115 meV per Ni below the state without moments.", "In its magnetic order, a distortion strains the crystal by up to 1.2% and shifts atoms by up to 0.01 Å, which is averaged out in the structure that is given."]}}